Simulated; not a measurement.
{"step": "H in the O vacancy → the vacancy + H on a nearby anion, in a cell of charge +1", "site": "a vacancy of O", "place": "2.7 Å into the amorphous InGaZn₄O₇ from interface 1, amorphous InGaZn₄O₇ under amorphous HfO₂", "stack": "amorphous HfO₂ on amorphous InGaZn₄O₇", "series": ["the reactions of one O vacancy (at O84, a vacancy of O) in a stack of amorphous HfO₂ on amorphous InGaZn₄O₇, by the reagent", "the step H in the O vacancy → the vacancy + H on a nearby anion, in a cell of charge +1, at the O vacancy of amorphous InGaZn₄O₇ in a stack of amorphous HfO₂ on amorphous InGaZn₄O₇, by its depth at interface 1, amorphous InGaZn₄O₇ under amorphous HfO₂"], "model": "The clean cell has 263 atoms and is 11.0 × 11.0 Å in the plane. It repeats 14 Å of amorphous InGaZn₄O₇ and 12 Å of amorphous HfO₂, with no vacuum. The periodic stack has 14 Å of amorphous InGaZn₄O₇ and 12 Å of amorphous HfO₂, with two abrupt interfaces and no hydrogen. Both glasses were melted and quenched together, with walls to keep their cations from mixing, on the learned potential NEP89, and then annealed on the learned potential PET-MAD, while a restraint kept the layers from polarising along the normal. This one was chosen from 10 that r²SCAN relaxed, by their energies, gaps, built-in fields and odd coordinations. r²SCAN aged it by keeping whichever of 560 local disturbances lowered it, and relaxed its atoms and its period at a fixed area. It is one model of many possible local structures.", "method": "Plane-wave PAW DFT in our DFT code, with waves that fade out about a cutoff of 510 eV and end at 561, the one k-point (¼, ¼, ¼) and 0.01 eV of Gaussian smearing. A model of springs sketched routes for this step, with its possible partners and the sides from which they meet. A learned potential followed those, and proposed 4 routes. The meta-GGA r²SCAN took a single point at each one's top, and relaxed the ends of each, with all atoms free in a fixed lattice. It ran a climbing-image nudged elastic band of five inner images on 2 of them, and the one with about the lowest top is given, with a preference for the named bonds and for low ends. The screened hybrid HSE06 then relaxed that route's ends and band again. The values in the double range-separated hybrid HISS are single points on HSE06's structures. A charge's periodic images are removed by this study's own solution of Komsa and Pasquarello's model for layered dielectrics. A band edge is the bulk's in the same functional, lined up by the potential in its layer. Every functional's start, top and end were solved with a search for lower electronic states. This is one step at one site of one model, and another mechanism can be lower. The energies have no vibrations, tunnelling or temperature.", "known_errors": "Against 10 measured activation energies of H₂'s reaction with dangling bonds and of the H's loss, with zero-point terms, HSE06 was 0.35 eV off on average (16% of their size). That missed our marks, but beat predicting no change between like cases. The others' mean misses were: HISS 0.36 eV (17%), r²SCAN 0.39 eV (18%). At the Si and Ge of a channel, its barriers counted from H₂ in the gas were on average 0.33 eV too low (21%), and its energies to free an H atom 0.48 eV too high (18%). Some of the measured barriers count from H₂ dissolved in the oxide, which could move that first error by 0.1 eV (6%) either way. Those are all in Si, SiGe, SiC or SiO₂, and no other material's, passivant's or step's energy was checked. In 162 cases drawn at random, a wider search from another seed found a top over 0.1 eV lower in r²SCAN for 11, by up to 1.05 eV (65% of its barrier). In 124 cases, VASP's r²SCAN barrier on the same structures differed by 0.01 eV on average (0.9%).", "notes": ["In r²SCAN another route's start, with the reactants placed otherwise, lies 0.28 eV under this one's, so the barrier from there is that much higher.", "The two paths differ in whether Zn24–O78 changes, so some of the functionals' spread may come from that."], "conventions": "The reaction energy is the end's less the start's. Each is this route's own local minimum, with the reactants or the products side by side, and their lowest form can lie well under it. Atoms keep their numbers in the clean stack, but for added ones and the site's own H, which follow those, and z runs across the layers. Each near atom is given in one periodic image, so a bond may cross the cell's edge. An IAO charge is an atom's charge in our DFT code's intrinsic atomic orbitals. This thin cell's gap is wider than the bulk's, so it can hold a carrier on atoms that it would leave in a thick layer.", "bonds_in_HSE06": {"broken": ["Ga7–H264", "Zn24–O68"], "formed": ["Ga7–Zn24", "Zn24–O78", "O68–H264"]}, "barrier_eV": {"HSE06": 1.23, "HISS": 1.46, "r²SCAN": 1.18}, "reverse_barrier_eV": {"HSE06": 1.06, "HISS": 1.14, "r²SCAN": 0.93}, "reaction_energy_eV": {"HSE06": 0.17, "HISS": 0.32, "r²SCAN": 0.25}, "agreement_of_the_functionals": {"spread_of_the_barrier": "0.28 eV, or 23% of HSE06's barrier", "all_give_the_reaction_energy_one_sign": true}, "paths": {"HSE06": {"distance_along_it_angstrom": [0.0, 0.69, 1.32, 2.03, 2.52, 3.0, 3.42], "uncorrected_energy_eV": [0.0, 0.09, 0.42, 1.22, 0.41, 0.19, 0.16], "lengths_angstrom": {"Ga7–Zn24": [2.98, 2.9, 2.82, 2.71, 2.68, 2.66, 2.66], "Ga7–H264": [1.78, 1.72, 1.7, 1.96, 2.32, 2.56, 2.64], "Zn24–O68": [2.1, 2.27, 2.62, 2.61, 2.66, 2.91, 2.99], "Zn24–O78": [2.32, 2.26, 2.11, 2.06, 2.02, 2.01, 2.01], "Zn24–H264": [2.25, 1.95, 1.84, 1.91, 2.14, 2.31, 2.36], "O68–H264": [2.88, 2.64, 2.28, 1.45, 0.99, 0.97, 0.97]}}, "r²SCAN": {"distance_along_it_angstrom": [0.0, 0.6, 1.3, 2.0, 2.44, 2.93, 3.33], "uncorrected_energy_eV": [0.0, 0.06, 0.43, 1.18, 0.52, 0.28, 0.25], "lengths_angstrom": {"Ga7–Zn24": [2.94, 2.88, 2.8, 2.68, 2.64, 2.62, 2.63], "Ga7–H264": [1.77, 1.71, 1.69, 1.95, 2.27, 2.52, 2.61], "Zn24–O68": [2.09, 2.17, 2.57, 2.6, 2.63, 2.88, 2.97], "Zn24–H264": [2.22, 1.93, 1.82, 1.87, 2.09, 2.26, 2.33], "O68–H264": [2.85, 2.65, 2.26, 1.46, 1.01, 0.98, 0.98]}}}, "hydrogen's_vibrations_in_r²SCAN": {"moving_atoms_with_all_others_held": ["H264"], "harmonic_modes_per_cm": {"start": [736, 828, 1227], "top": ["1253i", 972, 1049], "end": [638, 840, 3313]}, "zero_point_energy_to_add_eV": {"barrier": {"H": -0.048, "D": -0.034}, "reverse_barrier": {"H": -0.172, "D": -0.121}, "reaction_energy": {"H": 0.124, "D": 0.088}}}, "rates": {"about": "Estimates as (kT/h) exp(−barrier/kT), with any zero-point term above, and with no entropy or tunnelling. They are for atoms that already lie as at that end, so the supply of a reactant isn't in them. A barrier under 0.15 eV has none, nor has a path with no top between its ends, or an end that is held or that lies over a dip. The isotope ratio is from the harmonic partition functions of the modes above. An error of 0.1 eV is a factor of 18 at 125 °C, and of 6 at 400 °C.", "forward at 125 °C": {"log10_per_second": {"HSE06": -2.0, "HISS": -5.0, "r²SCAN": -1.4}, "spread_in_decades": 3.6, "rate_over_that_with_D_for_every_moving_H": 1.7}, "forward at 400 °C": {"log10_per_second": {"HSE06": 4.3, "HISS": 2.6, "r²SCAN": 4.7}, "spread_in_decades": 2.1, "rate_over_that_with_D_for_every_moving_H": 1.5}, "reverse at 125 °C": {"log10_per_second": {"HSE06": 1.7, "HISS": 0.7, "r²SCAN": 3.3}, "spread_in_decades": 2.6, "rate_over_that_with_D_for_every_moving_H": 4.7}, "reverse at 400 °C": {"log10_per_second": {"HSE06": 6.5, "HISS": 5.9, "r²SCAN": 7.5}, "spread_in_decades": 1.6, "rate_over_that_with_D_for_every_moving_H": 2.6}}, "electrons_in_HSE06": {"gap of amorphous InGaZn₄O₇, eV": 2.47, "start": {"iao_charges": {"H264": -0.38, "Ga7": 0.85, "Zn35": 1.47, "Zn24": 1.5, "Zn31": 1.47, "O68": -1.21}}, "top": {"iao_charges": {"H264": -0.01, "Ga7": 0.52, "Zn35": 1.46, "Zn24": 1.47, "Zn31": 1.46, "O68": -1.09}, "localised orbitals over the valence edge of amorphous InGaZn₄O₇": [{"eV": 0.51, "spin": "both", "filling": 1.0, "largest_shares": {"O68": 0.21, "H264": 0.18, "Ga7": 0.1, "O230": 0.07}}, {"eV": 4.46, "spin": "both", "filling": 0.0, "largest_shares": {"Zn31": 0.07, "Zn35": 0.05, "H264": 0.03, "O76": 0.03}}]}, "end": {"iao_charges": {"H264": 0.3, "Ga7": 0.29, "Zn35": 1.36, "Zn24": 1.39, "Zn31": 1.43, "O68": -0.95}, "localised orbitals over the valence edge of amorphous InGaZn₄O₇": [{"eV": 0.68, "spin": "both", "filling": 1.0, "largest_shares": {"Ga7": 0.16, "Zn24": 0.1, "Zn35": 0.1, "O230": 0.08}}, {"eV": 4.49, "spin": "both", "filling": 0.0, "largest_shares": {"Zn24": 0.06, "Zn31": 0.05, "In20": 0.03, "H264": 0.03}}]}}, "ends_in_HSE06": {"start": [{"atom": "H264", "bonds_angstrom": {"Ga7": 1.781}}, {"atom": "Ga7", "bonds_angstrom": {"H264": 1.781, "O118": 1.796, "O230": 1.821, "O101": 1.87}, "bond_angles_degrees": [89.1, 102.0, 109.4, 114.1, 118.4, 120.6]}, {"atom": "Zn35", "bonds_angstrom": {"O220": 1.877, "O76": 1.921, "O104": 1.974}, "bond_angles_degrees": [104.9, 106.4, 127.8]}, {"atom": "Zn24", "bonds_angstrom": {"O129": 1.968, "O236": 2.027, "O68": 2.101}, "bond_angles_degrees": [102.5, 107.6, 115.6]}, {"atom": "Zn31", "bonds_angstrom": {"O201": 1.914, "O95": 1.931, "O101": 1.964}, "bond_angles_degrees": [111.7, 112.5, 124.0]}, {"atom": "O68", "bonds_angstrom": {"Zn36": 2.035, "Zn29": 2.067, "Zn24": 2.101, "In20": 2.14}, "bond_angles_degrees": [87.1, 90.5, 97.5, 110.4, 123.2, 126.1]}], "end": [{"atom": "H264", "bonds_angstrom": {"O68": 0.971}}, {"atom": "Ga7", "bonds_angstrom": {"O118": 1.83, "O230": 1.858, "O101": 1.94, "Zn24": 2.662}, "bond_angles_degrees": [66.1, 95.9, 102.6, 110.5, 113.4, 153.6]}, {"atom": "Zn35", "bonds_angstrom": {"O220": 1.917, "O76": 1.943, "O104": 2.029, "Zn31": 2.728}, "bond_angles_degrees": [69.2, 91.0, 97.7, 104.1, 119.2, 149.6]}, {"atom": "Zn24", "bonds_angstrom": {"O129": 2.004, "O236": 2.012, "O78": 2.014, "Ga7": 2.662}, "bond_angles_degrees": [89.0, 89.9, 97.2, 110.7, 116.7, 132.1]}, {"atom": "Zn31", "bonds_angstrom": {"O201": 1.925, "O95": 1.939, "O101": 1.951, "Zn35": 2.728}, "bond_angles_degrees": [88.1, 100.2, 112.3, 113.2, 117.2, 122.7]}, {"atom": "O68", "bonds_angstrom": {"H264": 0.971, "Zn36": 2.059, "In20": 2.146, "Zn29": 2.185}, "bond_angles_degrees": [89.6, 100.3, 107.6, 108.2, 123.7, 128.3]}]}, "near_atoms_in_HSE06_angstrom": {"start": {"H264": [-1.45, -0.2, -0.08], "O68": [1.38, -0.06, 0.43], "Zn24": [-0.2, 0.87, 1.46], "Ga7": [-1.58, 1.2, -1.17], "Zn35": [-1.09, -2.17, 0.17], "O230": [-0.35, 2.34, -0.46], "O76": [-1.06, -2.08, -1.75], "Zn36": [1.91, -2.0, 0.73], "In20": [2.5, 0.78, -1.18], "Zn39": [-0.13, -0.81, -2.93], "O118": [-1.14, 0.84, -2.87], "O236": [-0.88, -0.43, 2.86], "O220": [0.21, -2.87, 1.31], "Zn29": [2.68, 0.42, 1.96], "O129": [0.65, 2.5, 2.16], "O138": [1.81, -0.58, -2.7], "O101": [-3.39, 1.35, -0.72], "Zn28": [1.32, 3.27, 0.54], "Zn31": [-3.47, -0.5, -0.07], "O122": [2.93, 2.16, 0.46], "O78": [-2.14, 1.92, 2.17], "O243": [2.14, -1.5, 2.71], "O201": [-3.59, -0.6, 1.84], "Zn26": [-1.03, 3.44, 2.73], "Hf145": [-2.5, 0.55, 3.7], "O116": [4.34, -0.67, 1.5]}, "top, those over 0.1 Å from the start": {"H264": [0.0, 0.0, 0.0], "O68": [1.42, -0.17, 0.24], "Zn24": [-0.51, 0.94, 1.58], "Ga7": [-1.3, 1.06, -1.01], "O230": [-0.27, 2.52, -0.54], "In20": [2.59, 0.8, -1.25], "O118": [-1.05, 0.88, -2.81], "O236": [-0.93, -0.45, 2.96], "O138": [1.88, -0.56, -2.8], "O101": [-3.19, 1.27, -0.67]}, "end, those over 0.1 Å from the start": {"H264": [0.72, -0.18, 0.0], "O68": [1.67, -0.29, 0.16], "Zn24": [-0.68, 0.93, 1.54], "Ga7": [-1.41, 0.99, -1.03], "Zn35": [-1.11, -1.9, 0.17], "O230": [-0.29, 2.39, -0.53], "Zn36": [2.01, -2.23, 0.74], "In20": [2.71, 0.86, -1.33], "O236": [-0.96, -0.44, 2.98], "O129": [0.55, 2.38, 2.16], "O138": [1.91, -0.54, -2.8], "O101": [-3.28, 1.35, -0.69], "Zn28": [1.23, 3.19, 0.55], "O78": [-2.25, 1.96, 2.27], "Hf145": [-2.57, 0.55, 3.81]}}, "other_routes_in_r²SCAN": ["Its top lies 0.16 eV over the given one's."], "run_times": ["r²SCAN relaxation in our DFT code (263 atoms): 108 s on 16 vCPUs (AMD EPYC).", "r²SCAN single point with a search for lower states in our DFT code, 4 runs (263 atoms): 173 to 295 s each on 32 vCPUs (AMD EPYC).", "sketches of the reaction's routes from a model of springs: 5 s on 2 vCPUs (AMD EPYC).", "searches for saddles and their ends with a learned potential, and not DFT (263 atoms): 54 s on one shared H100.", "r²SCAN single point in our DFT code, 4 runs (263 atoms): 87 to 109 s each on 16 vCPUs (AMD EPYC, Intel Xeon).", "r²SCAN relaxation of a reaction's end in our DFT code, 8 runs (263 atoms): 242 to 346 s each on 16 vCPUs (AMD EPYC).", "r²SCAN elastic band in our DFT code, 2 runs (263 atoms): 781 to 900 s each on 32 vCPUs (AMD EPYC).", "HSE06 relaxation in our DFT code (263 atoms): 42 s on one H200.", "HSE06 single point with a search for lower states in our DFT code (263 atoms): 1,211 s on 32 vCPUs (AMD EPYC).", "HSE06 relaxation of a reaction's end in our DFT code, 2 runs (263 atoms): 24 to 35 s each on one H200.", "HSE06 elastic band in our DFT code (263 atoms): 145 s on one H200.", "HSE06 single point with a search for lower states in our DFT code (263 atoms): 63 s on one H100.", "HSE06 single point with a search for lower states in our DFT code, 2 runs (263 atoms): 60 to 63 s each on one H200.", "HISS single point with a search for lower states in our DFT code, 2 runs (263 atoms): 85 s each on one H100.", "HISS single point with a search for lower states in our DFT code (263 atoms): 1,617 s on 32 vCPUs (AMD EPYC).", "HISS single point with a search for lower states in our DFT code (263 atoms): 92 s on one H200.", "r²SCAN displacements of hydrogen in our DFT code, 3 runs (263 atoms): 313 to 726 s each on 16 vCPUs (AMD EPYC, Intel Xeon)."]}